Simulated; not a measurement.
{"material": "amorphous SiO₂/largely crystalline HfO₂ with an oxide layer of 75% Al and 25% Ba", "family": "dipole layers between amorphous silica and largely crystalline hafnia", "design": {"dopant": "Ba", "codopant": "Al", "share": 75}, "added_cations_1e14_per_cm2": {"Al": 5.44, "Ba": 1.81}, "method": "Learned potentials made this structure. NEP89 quenched the two films, and PET-MAD relaxed them, and then, with every mass set to 25 u, melted the middle of the stack at 5000 K, held it at 3200 K for 4.5 ps, cooled it to 1400 K in 9 ps and then to 100 K, and relaxed it. r²SCAN at 500 eV (PAW, Γ point, dipole correction) then relaxed it for up to 12 steps, towards 0.12 eV/Å. Atoms tagged 0 stayed where the potentials put them, and those tagged 2 moved as one body. The undoped stacks' and crystalline oxides' values were calculated beforehand in the DFT code, with the same PAW files. A threshold shift is the vacuum step of a blank, which is the same stack with a layer of HfO₂, less this stack's.", "check_against_measurements": "This method missed its check: for six elements, differences between mean shifts were 0.32 V off, where 0.25 was allowed and predicting no change gives 0.44. That supports a large change's direction, and not its size. The other quantities are unchecked. Measured with Al alone, in other stacks: +40 mV for each 10¹⁴/cm² (Suarez-Segovia et al., IEEE Electron Device Letters), and +0.12 V for 0.56 nm of its oxide (Zheng et al., IEEE Transactions on Electron Devices, 2022). No measured shift was compared for Ba.", "limits": "There is no silicon channel, gate metal or fixed charge, and the layer was put at the interface by hand. The potentials have no explicit long-range electrostatics. PET-MAD's energies favour large dipoles more than r²SCAN's do, so it probably exaggerates differences between layers. The slab's free faces can set its gap. The melt's height is fixed by an assumed volume for each oxide, which the added thickness mostly repeats.", "note": "This is one small glass. Its step scatters from glass to glass by 0.6 to 1.2 V, depending on the layer, so only the mean of many is a prediction. A state's shares are as the DFT code divides it among the atoms, and another division would give other shares.", "zero_of_the_shifts": "The blank only adds HfO₂ to HfO₂, which should shift nothing, yet its vacuum step lies 0.26 ± 0.05 V from that of the stack with no layer, for an unknown cause. So the zero of these shifts is unsure by about that much, and those from the blank were mostly more negative than the measured ones.", "threshold_shift_of_all_cells_V": {"mean": -0.43, "standard_error": 0.08, "cells": 127, "mean_from_the_stack_with_no_layer": -0.165}, "r2SCAN": {"vacuum_step_hafnia_less_silica_eV": -1.357, "slab_gap_eV": 3.356, "highest_filled_state_shares": {"O": 0.94, "Si": 0.04, "Hf": 0.0, "Al": 0.0, "Ba": 0.02}, "lowest_empty_state_shares": {"O": 0.41, "Si": 0.0, "Hf": 0.58, "Al": 0.01, "Ba": 0.0}, "threshold_shift_V": -0.192, "largest_force_left_eV_per_angstrom": 0.072, "dopants": {"Al": {"effective_coordination_number": 4.2, "oxygen_bond_angstrom": 1.806, "share_of_its_oxygens_on_Si": 0.33, "share_of_its_oxygens_on_Hf": 0.75}, "Ba": {"effective_coordination_number": 4.65, "oxygen_bond_angstrom": 2.662, "share_of_its_oxygens_on_Si": 0.5, "share_of_its_oxygens_on_Hf": 0.7}}, "Si_O_Si_bridges": 42, "oxygens_on_one_Si": 12, "O_O_bonds": 0}, "structure_from_the_learned_potentials": {"cell_angstrom": [10.5, 10.5, 29.0], "elements": "O O Si O O O O O O O Si O O O Si Si O O Si Si O O Si Si O O Si O Si Si O Si Si Si Si Si O Si Si O Si O Si O O O O O Si O O O O O O Si O O O O O O O Si O O Si O O O O O Hf O O Hf O O O O O Hf Hf Hf O Hf O O O O Hf O O O Hf O O Hf Hf O O O O O O O Hf O O O Hf Hf Hf O O O O O O O O Hf O O O Hf Hf Hf O Hf O Hf O O Hf O O O O Hf Hf Hf O O Al O O Al Al O O Al O O O O O Al Ba O Al Ba O", "tags": "0101110100101101000010010111110001110000000001010000111101111101111110002112122122111122222122111122112112122111211221212211211212222112112212211111111111111111111", "positions_angstrom": [[8.918, 8.432, 8.444], [3.11, 0.584, 12.281], [9.775, 1.052, 7.21], [9.726, 9.833, 10.656], [8.486, 7.466, 10.824], [5.103, 0.872, 10.962], [4.837, 8.443, 8.042], [9.797, 6.282, 12.875], [6.283, 1.078, 8.658], [0.777, 1.049, 6.623], [4.288, 5.748, 14.073], [5.702, 6.305, 5.613], [0.716, 0.858, 11.771], [5.026, 6.688, 10.055], [7.134, 6.383, 6.486], [1.694, 0.847, 13.062], [3.78, 4.45, 5.358], [2.109, 9.531, 5.498], [1.842, 8.138, 6.339], [5.511, 2.351, 8.012], [9.863, 8.825, 15.56], [2.535, 3.349, 7.312], [4.111, 5.93, 6.009], [8.447, 3.375, 10.448], [6.579, 3.515, 7.789], [1.38, 9.978, 13.958], [10.216, 0.888, 10.493], [2.558, 6.83, 10.675], [0.582, 9.83, 15.362], [8.589, 8.876, 10.0], [4.159, 5.885, 7.633], [8.142, 3.76, 7.511], [2.794, 3.078, 8.881], [9.573, 1.172, 16.896], [1.631, 5.489, 10.705], [9.324, 6.147, 11.346], [8.94, 2.442, 6.911], [2.239, 0.499, 6.196], [9.228, 8.556, 6.853], [8.087, 7.658, 6.084], [5.133, 6.892, 8.476], [8.111, 5.044, 6.486], [3.501, 2.99, 6.048], [4.367, 2.756, 9.081], [4.866, 2.257, 6.538], [9.639, 2.383, 10.903], [2.849, 6.98, 5.69], [4.185, 5.92, 12.48], [3.508, 9.333, 8.371], [3.264, 0.193, 7.477], [6.653, 6.576, 8.028], [2.259, 8.384, 7.908], [7.286, 9.91, 10.31], [0.079, 5.913, 10.324], [8.33, 0.146, 17.196], [3.476, 0.696, 10.703], [0.204, 7.961, 6.396], [2.162, 4.353, 9.637], [7.21, 2.304, 10.697], [4.447, 8.45, 12.014], [5.22, 0.084, 16.473], [9.126, 2.707, 16.716], [8.663, 4.085, 9.022], [6.532, 0.86, 10.219], [3.355, 9.8, 9.886], [8.394, 4.704, 11.408], [4.059, 7.083, 11.344], [2.434, 1.728, 9.858], [1.597, 4.912, 12.191], [9.102, 10.183, 6.601], [2.8, 1.732, 5.265], [9.939, 0.973, 8.83], [10.327, 8.022, 23.308], [4.938, 6.584, 19.979], [8.588, 7.932, 18.076], [6.827, 2.774, 23.311], [8.592, 6.799, 20.29], [1.58, 4.067, 23.682], [3.327, 1.298, 21.921], [1.465, 3.039, 19.507], [10.325, 9.273, 21.725], [3.327, 2.772, 23.309], [5.464, 2.074, 16.228], [10.223, 6.967, 19.155], [5.945, 6.906, 17.57], [10.322, 1.933, 19.906], [8.577, 1.628, 23.735], [3.327, 6.549, 21.923], [6.828, 6.548, 21.922], [8.576, 9.317, 23.683], [8.577, 5.436, 22.21], [0.168, 0.858, 18.124], [10.328, 6.551, 21.919], [1.576, 1.626, 23.733], [3.272, 1.842, 19.781], [8.752, 0.34, 20.139], [1.302, 8.494, 19.313], [7.004, 0.776, 19.306], [3.327, 8.023, 23.31], [5.077, 1.626, 23.734], [9.738, 5.119, 18.334], [0.761, 6.88, 17.37], [10.326, 1.3, 21.922], [1.812, 2.107, 14.006], [4.043, 7.092, 15.086], [5.078, 6.876, 23.735], [6.76, 6.396, 15.815], [6.826, 9.272, 21.726], [10.326, 4.024, 21.728], [5.899, 5.476, 14.308], [6.931, 7.401, 19.374], [0.026, 5.297, 16.325], [6.828, 8.021, 23.31], [1.568, 0.562, 20.149], [3.634, 8.387, 18.023], [5.073, 4.067, 23.683], [8.574, 4.068, 23.685], [1.605, 5.814, 19.91], [6.827, 1.299, 21.923], [6.594, 2.222, 18.028], [8.579, 6.876, 23.735], [5.077, 0.186, 22.21], [1.679, 9.416, 16.57], [6.923, 5.196, 19.166], [3.327, 4.023, 21.725], [5.102, 5.12, 18.314], [8.002, 3.948, 17.954], [1.576, 0.187, 22.207], [3.817, 3.638, 18.907], [5.077, 5.437, 22.21], [5.076, 9.317, 23.683], [8.576, 0.188, 22.21], [6.827, 4.021, 21.727], [6.167, 9.432, 18.865], [3.024, 7.316, 19.666], [1.575, 9.317, 23.681], [3.234, 0.41, 18.365], [8.635, 2.794, 19.471], [3.327, 9.271, 21.726], [10.327, 2.772, 23.311], [2.494, 7.412, 16.392], [1.576, 5.437, 22.21], [1.576, 6.876, 23.735], [10.426, 0.813, 15.582], [2.314, 3.314, 15.226], [8.443, 5.333, 16.073], [3.612, 2.485, 16.076], [8.44, 8.939, 16.569], [0.787, 5.577, 13.554], [1.251, 6.589, 14.985], [6.393, 1.924, 14.568], [1.583, 10.104, 18.461], [0.286, 4.249, 14.623], [6.103, 4.319, 16.788], [3.231, 4.669, 14.57], [5.112, 1.022, 20.14], [7.214, 8.274, 15.501], [4.646, 9.82, 17.897], [8.276, 3.448, 13.933], [3.167, 5.977, 17.964], [2.13, 4.437, 18.573], [5.297, 9.832, 13.803], [1.547, 4.08, 16.901]]}, "structure_after_r2SCAN": {"cell_angstrom": [10.5, 10.5, 29.0], "elements": "O O Si O O O O O O O Si O O O Si Si O O Si Si O O Si Si O O Si O Si Si O Si Si Si Si Si O Si Si O Si O Si O O O O O Si O O O O O O Si O O O O O O O Si O O Si O O O O O Hf O O Hf O O O O O Hf Hf Hf O Hf O O O O Hf O O O Hf O O Hf Hf O O O O O O O Hf O O O Hf Hf Hf O O O O O O O O Hf O O O Hf Hf Hf O Hf O Hf O O Hf O O O O Hf Hf Hf O O Al O O Al Al O O Al O O O O O Al Ba O Al Ba O", "tags": "0101110100101101000010010111110001110000000001010000111101111101111110002112122122111122222122111122112112122111211221212211211212222112112212211111111111111111111", "positions_angstrom": [[8.918, 8.432, 8.444], [3.07, 0.454, 12.293], [9.775, 1.052, 7.21], [9.532, 9.836, 10.659], [8.307, 7.427, 10.743], [5.055, 0.9, 10.972], [4.837, 8.443, 8.042], [9.753, 6.408, 12.712], [6.283, 1.078, 8.658], [0.777, 1.049, 6.623], [4.228, 5.185, 13.871], [5.702, 6.305, 5.613], [0.714, 0.678, 11.665], [4.964, 6.642, 10.044], [7.134, 6.383, 6.486], [1.603, 0.529, 13.007], [3.78, 4.45, 5.358], [2.109, 9.531, 5.498], [1.842, 8.138, 6.339], [5.511, 2.351, 8.012], [9.74, 8.265, 15.344], [2.535, 3.349, 7.312], [4.111, 5.93, 6.009], [8.456, 3.344, 10.435], [6.579, 3.515, 7.789], [1.269, 9.579, 13.76], [10.152, 0.835, 10.471], [2.446, 6.73, 10.63], [0.441, 9.305, 15.135], [8.456, 8.85, 9.964], [4.159, 5.885, 7.633], [8.142, 3.76, 7.511], [2.794, 3.078, 8.881], [9.378, 0.631, 16.662], [1.481, 5.426, 10.601], [9.22, 6.148, 11.234], [8.94, 2.442, 6.911], [2.239, 0.499, 6.196], [9.228, 8.556, 6.853], [8.087, 7.658, 6.084], [5.133, 6.892, 8.476], [8.111, 5.044, 6.486], [3.501, 2.99, 6.048], [4.367, 2.756, 9.081], [4.866, 2.257, 6.538], [9.646, 2.35, 10.908], [2.849, 6.98, 5.69], [4.043, 5.605, 12.336], [3.508, 9.333, 8.371], [3.264, 0.193, 7.477], [6.653, 6.576, 8.028], [2.259, 8.384, 7.908], [7.122, 9.834, 10.283], [-0.044, 5.913, 10.186], [8.149, -0.416, 16.99], [3.435, 0.674, 10.728], [0.204, 7.961, 6.396], [2.068, 4.341, 9.537], [7.225, 2.25, 10.711], [4.263, 8.199, 12.103], [5.13, -0.434, 16.353], [8.915, 2.16, 16.478], [8.663, 4.085, 9.022], [6.47, 0.841, 10.222], [3.367, 9.783, 9.891], [8.358, 4.673, 11.385], [3.934, 6.885, 11.32], [2.441, 1.738, 9.88], [1.384, 4.732, 12.031], [9.102, 10.183, 6.601], [2.8, 1.732, 5.265], [9.939, 0.973, 8.83], [10.146, 7.488, 23.078], [4.762, 6.004, 19.799], [8.464, 7.401, 17.903], [6.645, 2.241, 23.081], [8.43, 6.173, 20.061], [1.398, 3.534, 23.452], [3.146, 0.765, 21.691], [1.285, 2.495, 19.219], [10.144, 8.74, 21.495], [3.146, 2.239, 23.079], [5.352, 1.553, 16.09], [10.064, 6.423, 18.945], [5.775, 6.355, 17.422], [10.153, 1.397, 19.675], [8.396, 1.095, 23.505], [3.146, 6.016, 21.693], [6.647, 6.015, 21.692], [8.394, 8.784, 23.453], [8.396, 4.903, 21.98], [-0.016, 0.316, 17.882], [10.147, 6.018, 21.689], [1.395, 1.093, 23.503], [3.094, 1.29, 19.54], [8.571, -0.177, 19.912], [1.15, 7.967, 19.115], [6.84, 0.188, 19.05], [3.146, 7.489, 23.08], [4.895, 1.093, 23.504], [9.622, 4.587, 18.101], [0.635, 6.378, 17.167], [10.145, 0.767, 21.692], [1.54, 1.738, 14.03], [4.108, 6.4, 15.062], [4.896, 6.343, 23.505], [6.48, 5.899, 15.615], [6.645, 8.739, 21.496], [10.145, 3.49, 21.498], [5.848, 4.884, 14.007], [6.756, 6.817, 19.198], [-0.174, 4.848, 16.088], [6.647, 7.488, 23.08], [1.387, 0.031, 19.924], [3.493, 7.832, 17.846], [4.892, 3.534, 23.453], [8.392, 3.535, 23.455], [1.45, 5.267, 19.699], [6.646, 0.766, 21.693], [6.463, 1.711, 17.861], [8.398, 6.343, 23.505], [4.896, -0.347, 21.98], [1.536, 8.896, 16.35], [6.742, 4.622, 18.965], [3.145, 3.489, 21.495], [4.931, 4.551, 18.116], [7.856, 3.446, 17.732], [1.394, -0.346, 21.977], [3.63, 3.103, 18.717], [4.895, 4.904, 21.98], [4.895, 8.783, 23.453], [8.394, -0.346, 21.98], [6.645, 3.488, 21.497], [5.996, 8.837, 18.685], [2.856, 6.78, 19.485], [1.394, 8.784, 23.451], [3.046, -0.158, 18.147], [8.53, 2.317, 19.241], [3.146, 8.738, 21.496], [10.146, 2.239, 23.081], [2.397, 6.869, 16.232], [1.395, 4.904, 21.98], [1.394, 6.343, 23.505], [10.197, 0.244, 15.345], [2.324, 2.809, 15.16], [8.192, 4.896, 15.986], [3.487, 1.935, 16.073], [8.329, 8.366, 16.386], [0.508, 5.36, 13.351], [1.241, 6.116, 14.787], [6.228, 1.382, 14.403], [1.396, 9.566, 18.23], [-0.264, 4.086, 14.276], [5.896, 3.766, 16.564], [3.232, 4.042, 14.333], [4.931, 0.441, 19.886], [7.079, 7.734, 15.326], [4.481, 9.274, 17.732], [7.927, 3.079, 13.718], [3.004, 5.424, 17.759], [1.956, 3.903, 18.325], [5.574, 9.412, 13.676], [1.379, 3.607, 16.594]]}, "run_times": ["melt and quench of 2 cells with the learned potential PET-MAD, 64 runs (163 atoms): 2,420 to 5,878 s each on 4 vCPUs (AMD EPYC, Intel Xeon).", "r²SCAN relaxation, 127 runs (163 atoms): 106 to 1,000 s each on 16 vCPUs (AMD EPYC, Intel Xeon).", "HSE06 single point, 4 runs (163 atoms): 404 to 1,352 s each on 16 vCPUs (AMD EPYC, Intel Xeon)."]}